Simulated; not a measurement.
{"formula": "Ba2Cu12Zn5", "space_group": "R-3m", "property": "electric field gradients and quadrupole couplings", "method": {"name": "r²SCAN", "program": "dft", "known_error": "In our tests on 74 crystals, 83 quadrupole couplings of various elements lay typically 10% from the measured ones, and within 25% four times in five, though small ones can be far off."}, "notes": ["The gradients are for atoms at rest. Vzz is the tensor's principal value of largest size. A coupling is the size of eQVzz/h, for the isotope's tabulated quadrupole moment Q (Stone, IAEA, INDC(NDS)-0833, 2021). A site's number counts its element's sites in the structure's order."], "caution": "Some of these results are doubtful; see the notes after them.", "values": {"sites": {"Ba": {"Vzz_1e21_V_per_m2": 13.3, "asymmetry": 0.0, "isotope": "137Ba", "quadrupole_coupling_size_MHz": 75.8, "highest_NQR_line_MHz": 37.9}, "Cu1": {"Vzz_1e21_V_per_m2": 2.0, "asymmetry": 0.95, "Vzz_axis": "at right angles to c", "isotope": "63Cu", "quadrupole_coupling_size_MHz": 10.6, "highest_NQR_line_MHz": 6.07}, "Cu2": {"Vzz_1e21_V_per_m2": 3.63, "asymmetry": 0.73, "Vzz_axis": "at 64° to its shortest bond (to Zn)", "isotope": "63Cu", "quadrupole_coupling_size_MHz": 19.3, "highest_NQR_line_MHz": 10.5}, "Zn1": {"Vzz_1e21_V_per_m2": 1.77, "asymmetry": 0.0, "isotope": "67Zn", "quadrupole_coupling_size_MHz": 5.21, "highest_NQR_line_MHz": 1.56}, "Zn2": {"Vzz_1e21_V_per_m2": 3.14, "asymmetry": 0.34, "isotope": "67Zn", "quadrupole_coupling_size_MHz": 9.27, "highest_NQR_line_MHz": 2.72}}}, "structure": {"cell": {"a": 8.94, "c": 12.733}, "sites": [["Ba", "6c", 0, 0, 0.3585], ["Cu", "18f", 0.2834, 0, 0], ["Cu", "18h", 0.1569, 0.8431, 0.1753], ["Zn", "6c", 0, 0, 0.0977], ["Zn", "9d", 0.5, 0, 0.5]], "relaxed_in": "r²SCAN", "starting_structure": "a guess, made by putting other elements into a known structure and scaling its cell"}, "ground_state": {"method": "r²SCAN", "program": "dft", "energy_above_hull_meV_per_atom": 98, "magnetic_order": "none"}, "notes_on_the_results": {"notes": ["By Löwdin's projections, Cu1's d orbitals hold 9.80 electrons, and dxy + dx²−y² − (dxz + dyz)/2 − dz² is −0.01, with z along the axis of Vzz; Cu2's d orbitals hold 9.80 electrons, and dxy + dx²−y² − (dxz + dyz)/2 − dz² is 0.00, with z along the axis of Vzz. These counts move charge from anions to cations, so they compare only between sites with like neighbours, and to about 0.03 electron. A positive imbalance makes Vzz more positive, but uneven p orbitals, which aren't counted, often outweigh it.", "At Ba, Zn1 and Zn2, a coarser mesh of k-points may change the gradient by up to a quarter, or by 0.04 × 10²¹ V/m² where it is small.", "Where the asymmetry is near 1, Vzz's sign and axis say little."]}, "run_times": {"this_property": ["r²SCAN single point with electric field gradients, 2 runs (19 atoms): 33 s (400 k-points) and 71 s (686 k-points) on 16 vCPUs (Intel Xeon).", "r²SCAN single point (19 atoms, 400 k-points): 45 s on 16 vCPUs (Intel Xeon).", "Together these used 40 vCPU-minutes."]}}